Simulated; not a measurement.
{"formula": "Na2PdCl6", "space_group": "R-3", "property": "relaxed structure and formation energy", "method": {"name": "r²SCAN+rVV10", "program": "dft", "known_error": "On layered crystals in our tests, it missed measured formation enthalpies by 0.08 eV per atom and volumes by 1.9% on average. Its competing phases and elements may have used any of our builds. Put on one zero, their energies agreed within 0.13 meV per atom in nine of ten, but about one magnetic run in fifty ended in another state."}, "notes": ["A learned potential took the relaxation's first steps, and DFT finished it. No distortion of lower symmetry was looked for, except any that an order of spins or orbitals brings, so the crystal may be unstable against one.", "The hull is built from a list of measured and predicted phases of these elements, in the same method. Most of those were relaxed by a learned potential and then loosely by DFT, which in a few left the potential's cell as it was.", "In our tests the cohesive energies of 22 transition metals missed by 0.4 eV per atom on average, and a compound carries its elements' errors in proportion.", "The formation energy is relative to bcc Na, fcc Pd (ferromagnetic in r²SCAN+rVV10, unlike the real metal; the moments lower that metal by about 10 meV per Pd atom) and Cl₂ molecules.", "In our tests on compounds of Rh, Ir, Pd, Pt or Au with oxygen or a halogen, the gap in r²SCAN+rVV10 was typically 30 to 50% narrower than HSE06's, which may itself be too wide."], "values": {"formation_energy_eV_per_atom": -1.313, "energy_above_hull_meV_per_atom": 12, "cohesive_energy_eV_per_atom": 2.93, "band_gap_eV": 1.76, "gap_is_direct": false, "least_direct_gap_eV": 1.79, "density_g_per_cm3": 2.95, "volume_Å3_per_atom": 22.85, "magnetic_order": "none", "dimensions_of_bonding": 2, "is_polar": false, "nearest_neighbours_Å": {"Pd–Cl": 2.33, "Na–Cl": 2.77}, "neighbours": {"Na": "6 Cl (3 at 2.77 and 3 at 2.87 Å)", "Pd": "6 Cl at 2.33 Å [PdCl₆ octahedron]", "Cl": "1 Pd at 2.33 Å and 2 Na at 2.77 and 2.87 Å"}, "shortest_distances_of_other_pairs_Å": {"Na–Pd": 3.88, "Na–Na": 4.0}, "lowest_mixture_of_other_formulas": [{"formula": "NaCl", "space_group": "Fm-3m", "share_of_atoms": 0.444, "formation_energy_eV_per_atom": -2.147, "structure_is_from": "the Materials Project"}, {"formula": "PdCl3", "space_group": "C2/c", "share_of_atoms": 0.444, "formation_energy_eV_per_atom": -0.661, "structure_is_by_analogy": true}, {"formula": "Cl2", "space_group": "Cmce", "share_of_atoms": 0.111, "formation_energy_eV_per_atom": -0.207, "structure_is_from": "the Materials Project"}], "energy_above_that_mixture_meV_per_atom": -42}, "structure": {"cell": {"a": 6.648, "c": 16.118}, "sites": [["Na", "6c", 0, 0, 0.2986], ["Pd", "3a", 0, 0, 0], ["Cl", "18f", 0.0224, 0.4106, 0.7496]], "relaxed_in": "r²SCAN+rVV10", "before_relaxation": {"source": "a calculated one, made by putting other elements into a structure from the Materials Project or the Crystallography Open Database and relaxing it with the learned potential PET-OMat", "space_group": "R-3", "cell": {"a": 6.804, "c": 17.488}, "sites": [["Na", "6c", 0, 0, 0.3106], ["Pd", "3a", 0, 0, 0], ["Cl", "18f", 0.0329, 0.4073, 0.7441]]}}, "notes_on_the_results": {"notes": ["Through its 6 Cl, Na shares edges with 3 Na and 3 Pd. Through its 6 Cl, Pd shares edges with 6 Na.", "The strongest bonds, judged by their lengths, form layers, and the shortest contact between those is Cl–Cl at 3.45 Å.", "The crystal lies 12 meV per atom above another structure of this formula, one from Alexandria in space group P2_1/c. That structure has a formation energy of −1.325 eV per atom and 22.2 Å³ per atom, and is listed with 18 atoms in its primitive cell. On its own mesh of k-points, that structure's gap is 1.7 eV in r²SCAN+rVV10.", "No moments survive from a start with parallel spins.", "The band gap is indirect, from Γ to the zone-boundary point k = (0, 0.5, 1). The least direct gap lies at the zone-boundary point k = (0, 0.5, 1). Here k is in the reciprocal axes of the conventional cell."]}, "run_times": {"relaxation_and_ground_state": ["The learned potential PET-MAD, first guess at the structure, which DFT may not use (9 atoms): 14 s on 4 vCPUs (Intel Xeon).", "r²SCAN+rVV10 single point (9 atoms, 50 k-points, spin-polarised): 8 s on 4 vCPUs (AMD EPYC).", "r²SCAN+rVV10 relaxation (9 atoms, 50 k-points, 7 steps): 11 s on 4 vCPUs (AMD EPYC).", "r²SCAN+rVV10 relaxation (9 atoms, 6×6×6 k-mesh, 2 steps): 6 s on 16 vCPUs (AMD EPYC).", "r²SCAN+rVV10 single point with band energies (9 atoms, 4×4×4 k-mesh, bands at 70 k-points): 6 s on 16 vCPUs (AMD EPYC).", "r²SCAN+rVV10 single point with band energies (9 atoms, 4×4×4 k-mesh, bands at 12 k-points): 7 s on 4 vCPUs (AMD EPYC).", "Together these used 5.9 vCPU-minutes."]}}